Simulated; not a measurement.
{"material": "amorphous Si₀.₇Sr₀.₃O₁.₂₄N₀.₃₁ on GaN", "family": "amorphous insulators on GaN and silicon carbide", "design": {"channel": "GaN", "host": "Si", "guest": "Sr", "share": 0.3, "nitrogen": 0.2}, "what": "one cell of amorphous Si₀.₇Sr₀.₃O₁.₂₄N₀.₃₁", "formula": "Sr14N14O57Si32", "method": "Quenched from the melt with the learned potential PET-MAD, which also gave the vibrations, and relaxed with its cell in r²SCAN (our DFT code). The gap with vibrations is from one snapshot, so its difference from the gap at rest is noisy. A gap is at Γ. It passes over one filled level for every 20 anions, and up to as many empty ones that are spread over fewer than ten atoms. The optical permittivity is from r²SCAN in VASP.", "check_against_measurements": {"summary": "Barriers for holes were compared with 18 photoemission values from three groups, mostly of simple oxides on GaN. A change of insulator within one group's values was 0.63 eV off, against 1.03 eV for predicting no change, but among the metal oxides alone it was hardly better than predicting no change. Barriers for electrons failed the same check (1.6 eV off, no better than no change), and oxynitrides, the interface's own dipole and the other properties are unchecked.", "properties": {"barrier for holes": {"bar": "missed, with an error in a change of 0.63 eV, where 0.5 was allowed and predicting no change gives 1.03", "least_change_taken_as_resolved": "0.65 eV"}}, "failed": {"barrier for electrons": "an error in a change of 1.63 eV, against a bar of 0.50 and 1.60 for predicting no change"}}, "known_limit": "Against 12 measured cases on GaN and SiC, ten of this method's conduction edges were within about 0.8 eV, as often high as low. MgO's was about 3 eV too low, and that of an oxide of Al and Ti 1.5 eV too high. So a change in the barrier for electrons between insulators was no better than predicting none.", "caveats": ["By our own rule, a cell is partly crystallised if its cations' strongest Bragg peak is over half a perfect crystal's. Glassy ones have 0.15 to 0.4 of it, and some lie between.", "The hybrid's gaps of these glasses can miss those of real films by about 2 eV either way. Silica's is 9.9 eV against a measured 8.9 (Afanas'ev and Stesmans, 2000), and MgO's barriers on GaN are 2.3 eV for holes and 0.1 for electrons, against a measured 1.2 and 2.8 (Supardan and colleagues, 2019)."], "quench_ps": 13.8, "partly_crystallised": false, "density_g_cm3": 3.206, "optical_permittivity_zz": 2.715, "gap_ev": {"r2scan": 3.997, "hse06": 4.972, "dielectric_dependent_pbe0": 6.783, "dielectric_dependent_pbe0_with_vibrations": 6.888}, "cations": {"Si": {"anions_around": 3.969, "median_bond_angstrom": 1.655}, "Sr": {"anions_around": 6.5, "median_bond_angstrom": 2.64}}, "largest_force_left_ev_angstrom": 0.043, "structure_from_learned_potential": {"lattice_angstrom": [[11.883, 0.0, 0.0], [0.0, 11.883, 0.0], [0.0, 0.0, 11.883]], "sites_fractional": [["O", 0.3785, 0.1606, 0.475], ["O", 0.9299, 0.0343, 0.6429], ["O", 0.6819, 0.5592, 0.259], ["O", 0.3691, 0.3955, 0.0958], ["Si", 0.4048, 0.9682, 0.9623], ["Si", 0.8914, 0.6803, 0.4514], ["Si", 0.7183, 0.6076, 0.3783], ["Si", 0.9067, 0.2222, 0.4196], ["O", 0.8946, 0.3334, 0.3408], ["Sr", 0.3729, 0.3656, 0.57], ["O", 0.6822, 0.8719, 0.7799], ["Si", 0.265, 0.1109, 0.5377], ["Sr", 0.9584, 0.5628, 0.6977], ["O", 0.4465, 0.8485, 0.9012], ["Si", 0.694, 0.3406, 0.0017], ["Sr", 0.2388, 0.7082, 0.0735], ["Si", 0.1747, 0.7692, 0.769], ["O", 0.0185, 0.2095, 0.9618], ["O", 0.0503, 0.7186, 0.7825], ["Si", 0.1803, 0.0063, 0.0889], ["O", 0.2024, 0.5965, 0.4398], ["Si", 0.9227, 0.4654, 0.3212], ["O", 0.2973, 0.9346, 0.0506], ["Si", 0.5291, 0.7321, 0.4382], ["O", 0.2123, 0.1369, 0.0445], ["O", 0.3111, 0.6411, 0.2518], ["Si", 0.1646, 0.4702, 0.4068], ["Sr", 0.4823, 0.5526, 0.1892], ["O", 0.1123, 0.5476, 0.9875], ["O", 0.8827, 0.7171, 0.5798], ["N", 0.2046, 0.3358, 0.9381], ["O", 0.0114, 0.7127, 0.4003], ["O", 0.7817, 0.5814, 0.8069], ["Si", 0.6849, 0.1789, 0.52], ["O", 0.349, 0.5663, 0.6693], ["O", 0.567, 0.1251, 0.8257], ["N", 0.3633, 0.0509, 0.8504], ["O", 0.9321, 0.0926, 0.1888], ["O", 0.7067, 0.9725, 0.2391], ["Si", 0.507, 0.1623, 0.4285], ["Si", 0.6933, 0.5619, 0.9103], ["Si", 0.6087, 0.0929, 0.9552], ["O", 0.8843, 0.5052, 0.1965], ["Sr", 0.9805, 0.9847, 0.8546], ["N", 0.7509, 0.5913, 0.0358], ["O", 0.8519, 0.8438, 0.9353], ["O", 0.2266, 0.7477, 0.6375], ["N", 0.1715, 0.9071, 0.7891], ["Si", 0.3566, 0.7004, 0.6136], ["O", 0.4116, 0.2317, 0.704], ["Si", 0.121, 0.4472, 0.9006], ["Si", 0.244, 0.0248, 0.7772], ["Sr", 0.9434, 0.6653, 0.998], ["O", 0.6412, 0.4308, 0.9108], ["N", 0.9843, 0.9224, 0.3388], ["O", 0.2641, 0.3858, 0.377], ["O", 0.5824, 0.6483, 0.8779], ["O", 0.0183, 0.151, 0.3801], ["Si", 0.9312, 0.2846, 0.8884], ["Si", 0.2791, 0.6915, 0.3718], ["N", 0.1647, 0.0281, 0.2335], ["Sr", 0.5282, 0.903, 0.1987], ["O", 0.9081, 0.2065, 0.7801], ["Si", 0.0204, 0.0501, 0.2807], ["O", 0.376, 0.971, 0.3133], ["O", 0.1728, 0.4945, 0.7785], ["N", 0.5071, 0.0337, 0.0303], ["O", 0.6457, 0.2126, 0.0086], ["Sr", 0.7529, 0.9362, 0.4213], ["O", 0.6395, 0.8218, 0.9985], ["N", 0.7828, 0.1583, 0.4227], ["O", 0.5787, 0.2687, 0.495], ["Si", 0.0564, 0.803, 0.3023], ["Si", 0.2931, 0.5601, 0.7959], ["O", 0.074, 0.9531, 0.0302], ["O", 0.7261, 0.0189, 0.9447], ["Si", 0.0819, 0.2924, 0.554], ["O", 0.8231, 0.3187, 0.9552], ["O", 0.5901, 0.0713, 0.4995], ["N", 0.9458, 0.2572, 0.5602], ["O", 0.6155, 0.6125, 0.4703], ["O", 0.998, 0.4005, 0.8522], ["Si", 0.8833, 0.1598, 0.6538], ["Si", 0.4374, 0.1771, 0.8212], ["Sr", 0.8646, 0.9094, 0.1393], ["Si", 0.1541, 0.2025, 0.9394], ["Si", 0.7529, 0.5061, 0.1474], ["Si", 0.7252, 0.8831, 0.9068], ["O", 0.1593, 0.129, 0.8213], ["O", 0.2649, 0.6867, 0.8431], ["N", 0.3878, 0.7045, 0.4722], ["Sr", 0.5174, 0.9501, 0.6801], ["Si", 0.2469, 0.9544, 0.3335], ["O", 0.2064, 0.0191, 0.4536], ["N", 0.6916, 0.3812, 0.1347], ["Si", 0.5279, 0.7494, 0.9581], ["N", 0.8481, 0.5428, 0.422], ["N", 0.1983, 0.8154, 0.3485], ["O", 0.0395, 0.7551, 0.1766], ["O", 0.5908, 0.828, 0.5112], ["O", 0.2918, 0.0323, 0.6461], ["Si", 0.3451, 0.3727, 0.9664], ["Sr", 0.327, 0.2332, 0.2233], ["O", 0.3637, 0.4869, 0.8863], ["O", 0.099, 0.4249, 0.5281], ["O", 0.5408, 0.7317, 0.3059], ["Sr", 0.6642, 0.6995, 0.6764], ["O", 0.7448, 0.1759, 0.6423], ["O", 0.7834, 0.7325, 0.3768], ["Sr", 0.0598, 0.8894, 0.5527], ["Sr", 0.7214, 0.1732, 0.2142], ["O", 0.0583, 0.477, 0.3217], ["O", 0.4199, 0.2673, 0.9231], ["O", 0.513, 0.1788, 0.2978], ["O", 0.4553, 0.702, 0.0599], ["O", 0.4546, 0.7579, 0.6814], ["N", 0.1935, 0.2234, 0.5751]]}, "structure_after_r2scan": {"lattice_angstrom": [[11.778, 0.096, 0.259], [0.096, 11.828, 0.03], [0.259, 0.03, 12.03]], "sites_fractional": [["O", 0.3846, 0.1593, 0.4754], ["O", 0.9306, 0.0406, 0.6472], ["O", 0.6884, 0.5678, 0.2529], ["O", 0.3725, 0.3927, 0.087], ["Si", 0.3967, 0.9579, 0.9579], ["Si", 0.8902, 0.6806, 0.4493], ["Si", 0.7199, 0.612, 0.3726], ["Si", 0.9119, 0.2259, 0.4211], ["O", 0.9038, 0.3347, 0.3391], ["Sr", 0.3755, 0.365, 0.571], ["O", 0.6799, 0.8716, 0.7867], ["Si", 0.2657, 0.113, 0.533], ["Sr", 0.9629, 0.5632, 0.695], ["O", 0.4454, 0.8358, 0.9081], ["Si", 0.6836, 0.336, 0.0104], ["Sr", 0.2424, 0.6936, 0.0845], ["Si", 0.1683, 0.7709, 0.7722], ["O", 0.0131, 0.2033, 0.957], ["O", 0.0432, 0.7196, 0.7887], ["Si", 0.1706, 0.0033, 0.0841], ["O", 0.1933, 0.6122, 0.4506], ["Si", 0.9303, 0.4672, 0.3173], ["O", 0.2846, 0.9242, 0.0426], ["Si", 0.5305, 0.7332, 0.4412], ["O", 0.2101, 0.1304, 0.0351], ["O", 0.314, 0.6381, 0.2626], ["Si", 0.167, 0.4836, 0.4157], ["Sr", 0.4818, 0.5349, 0.1997], ["O", 0.1115, 0.5489, 0.9929], ["O", 0.8771, 0.7115, 0.5781], ["N", 0.1968, 0.3358, 0.9413], ["O", 0.0113, 0.718, 0.3996], ["O", 0.7811, 0.5699, 0.7984], ["Si", 0.6873, 0.1833, 0.5228], ["O", 0.3436, 0.566, 0.6689], ["O", 0.5681, 0.1267, 0.8328], ["N", 0.3661, 0.0382, 0.8411], ["O", 0.934, 0.0995, 0.195], ["O", 0.7094, 0.9769, 0.2342], ["Si", 0.5142, 0.1657, 0.4297], ["Si", 0.6988, 0.5543, 0.909], ["Si", 0.5976, 0.0945, 0.9617], ["O", 0.8911, 0.4978, 0.1922], ["Sr", 0.9757, 0.9922, 0.852], ["N", 0.7624, 0.5825, 0.028], ["O", 0.85, 0.8493, 0.9365], ["O", 0.2221, 0.7505, 0.6413], ["N", 0.1656, 0.9092, 0.792], ["Si", 0.3539, 0.7012, 0.6158], ["O", 0.4167, 0.2208, 0.7004], ["Si", 0.1127, 0.448, 0.9075], ["Si", 0.2435, 0.0225, 0.7726], ["Sr", 0.9483, 0.6742, 0.9921], ["O", 0.6405, 0.4257, 0.9167], ["N", 0.982, 0.9273, 0.3422], ["O", 0.2765, 0.4068, 0.3984], ["O", 0.5878, 0.6432, 0.8814], ["O", 0.0247, 0.1527, 0.3808], ["Si", 0.9244, 0.2831, 0.8918], ["Si", 0.2798, 0.697, 0.3784], ["N", 0.1607, 0.0238, 0.2264], ["Sr", 0.5395, 0.8921, 0.1914], ["O", 0.9072, 0.2189, 0.7763], ["Si", 0.0214, 0.0538, 0.2831], ["O", 0.377, 0.9832, 0.2861], ["O", 0.164, 0.4939, 0.7832], ["N", 0.4888, 0.0314, 0.03], ["O", 0.6185, 0.2136, 0.0261], ["Sr", 0.7511, 0.9396, 0.4149], ["O", 0.6367, 0.8172, 0.0023], ["N", 0.7884, 0.1609, 0.4254], ["O", 0.5804, 0.2734, 0.4947], ["Si", 0.0596, 0.8091, 0.3039], ["Si", 0.2855, 0.559, 0.7954], ["O", 0.0605, 0.9602, 0.0285], ["O", 0.7165, 0.0199, 0.9524], ["Si", 0.0819, 0.2996, 0.5546], ["O", 0.8102, 0.2911, 0.9638], ["O", 0.5951, 0.0751, 0.5036], ["N", 0.9453, 0.2621, 0.5585], ["O", 0.616, 0.6128, 0.4688], ["O", 0.986, 0.4054, 0.8699], ["Si", 0.8824, 0.1674, 0.6542], ["Si", 0.4355, 0.1695, 0.8181], ["Sr", 0.8755, 0.9155, 0.1373], ["Si", 0.1514, 0.201, 0.9364], ["Si", 0.7596, 0.5044, 0.1445], ["Si", 0.7213, 0.8844, 0.9108], ["O", 0.1645, 0.1334, 0.8171], ["O", 0.2576, 0.6861, 0.8434], ["N", 0.387, 0.709, 0.4756], ["Sr", 0.518, 0.9482, 0.6768], ["Si", 0.2493, 0.961, 0.3229], ["O", 0.213, 0.0252, 0.4449], ["N", 0.6874, 0.384, 0.1391], ["Si", 0.5291, 0.7397, 0.9644], ["N", 0.8487, 0.5459, 0.4133], ["N", 0.2021, 0.8225, 0.3484], ["O", 0.0481, 0.762, 0.1792], ["O", 0.59, 0.8294, 0.5123], ["O", 0.2858, 0.03, 0.6394], ["Si", 0.3382, 0.3715, 0.963], ["Sr", 0.3906, 0.1817, 0.1615], ["O", 0.3587, 0.4829, 0.8796], ["O", 0.0913, 0.4344, 0.533], ["O", 0.5461, 0.7347, 0.3103], ["Sr", 0.6657, 0.6976, 0.6781], ["O", 0.7427, 0.1838, 0.6436], ["O", 0.7842, 0.7372, 0.3768], ["Sr", 0.0624, 0.895, 0.5492], ["Sr", 0.7381, 0.1802, 0.2173], ["O", 0.0664, 0.4838, 0.3255], ["O", 0.4056, 0.2568, 0.9205], ["O", 0.5326, 0.178, 0.3006], ["O", 0.4592, 0.6889, 0.0682], ["O", 0.4516, 0.7558, 0.6825], ["N", 0.1939, 0.228, 0.5735]]}, "run_times": ["r²SCAN and HSE06 on the channel's crystal in our DFT code (4 atoms): 11 s on 16 vCPUs (Intel Xeon).", "melt, quench and vibrations of the glass with PET-MAD, 6 runs (117 atoms): 1,943 to 2,346 s each on 4 vCPUs (AMD EPYC).", "r²SCAN relaxation of the glass in our DFT code, 6 runs (117 atoms): 270 to 652 s each on 16 vCPUs (AMD EPYC, Intel Xeon).", "levels of the glass in our DFT code, once with HSE06 and twice with dielectric-dependent PBE0, 6 runs (117 atoms): 281 to 407 s each on 16 vCPUs (Intel Xeon).", "melt and quench of the insulator on the channel with PET-MAD, 10 runs (296 atoms): 750 to 1,705 s each on 16 vCPUs (AMD EPYC, Intel Xeon).", "r²SCAN relaxation of the stack in our DFT code, 10 runs (386 atoms): 484 to 1,129 s each on 16 vCPUs (Intel Xeon)."]}